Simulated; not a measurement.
{"formula": "Cu2MnGa", "space_group": "Fm-3m", "property": "magnetic ground state among collinear orders", "method": {"name": "r²SCAN", "program": "dft", "known_error": "On metals of V to Ni other than oxides and halides in our tests, it told rightly whether a magnet has a net moment or is an antiferromagnet in 82 of 96, made strong magnets' net moments 14% too large on average, and gave moments to 13 of 22 that have no magnetic order. Its competing phases and elements may have used any of our builds. Put on one zero, their energies agreed within 0.13 meV per atom in nine of ten, but about one magnetic run in fifty ended in another state."}, "notes": ["The moments are spins alone, and a site's is that within a sphere whose radius is about 0.4 of its atom's shortest bond.", "Moments that are too large can reverse the polarisation's sign, as they do in iron.", "In our tests r²SCAN made most magnetic metals' net moments too large, a few by over half. A weak moment can be several times too large, and even a large one may not be real."], "caution": "Some of these results are doubtful; see the notes after them.", "values": {"magnetic_order": "ferromagnetic", "kind_of_order_is_decided_in_this_method": true, "net_moment_μB_per_formula_unit": 3.89, "magnetisation_T": 0.88, "site_moments_μB": {"Cu": 0.04, "Mn": 3.8, "Ga": -0.06}, "spin_polarisation_at_fermi_level_percent": -10, "list_of_orders": [{"order": "parallel spins", "energy_meV_per_magnetic_atom": 0}, {"order": "spins opposed in half of the Mn–Mn pairs at 4.13 Å, 1/4 at 4.21 Å and none at 6.08 Å", "energy_meV_per_magnetic_atom": 54}, {"order": "spins opposed in all of the Mn–Mn pairs at 4.13 Å, half at 4.21 Å and none at 6.08 Å", "energy_meV_per_magnetic_atom": 64}, {"order": "spins opposed in none of the Mn–Mn pairs at 4.13 Å, half at 4.21 Å and all at 6.08 Å", "energy_meV_per_magnetic_atom": 85}]}, "structure": {"cell": {"a": 5.914}, "sites": [["Cu", "8c", 0.25, 0.25, 0.25], ["Mn", "4a", 0, 0, 0], ["Ga", "4b", 0.5, 0.5, 0.5]], "relaxed_in": "r²SCAN", "starting_structure": "a calculated one from the Alexandria database"}, "ground_state": {"method": "r²SCAN", "program": "dft", "energy_above_hull_meV_per_atom": 25}, "notes_on_the_results": {"notes": ["By their coarse meshes of k-points, the list's energies can be several meV off.", "The polarisation is averaged over about 0.1 eV, and is negative since it favours the minority spin.", "The crystal's relaxation began in space group I4/mmm with 4 atoms in the primitive cell, and ended within 0.03 Å of the higher symmetry of space group Fm-3m.", "This is the lowest state found from 12 collinear starts. The list's distances and energies, per Mn, are from rougher runs with fewer k-points, on the structure to which parallel spins first relaxed. With the two compared states relaxed and with the full k-points, the best other state (spins opposed in none of the pairs at 4.13 Å, all at 4.21 Å and none at 6.08 Å) lies 50 meV per Mn higher. The list leaves out further states, from +98 up.", "The best other state, which lay at +98 meV per Mn in the rougher runs, has relaxed into a structure that differs from the ground state's by a strain of up to 4.5%. A start with parallel spins that is relaxed from there reaches no clearly lower form."]}}